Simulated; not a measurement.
{"formula": "Bi3GaTe6", "space_group": "Cmc2_1", "property": "spin–orbit splittings at the band edges", "method": {"name": "r²SCAN with spin–orbit coupling", "program": "dft", "known_error": "In our tests on 11 semiconductors with no atom heavier than tellurium, r²SCAN's split-off energies were typically 5% under the measured ones (in Carrier and Wei, arXiv:cond-mat/0403409), while its gaps are usually too narrow, and its spin splittings have had only one test against measurement (Sakano et al., arXiv:1205.3005)."}, "notes": ["The bands, and so the gap, were made self-consistent with spin–orbit coupling, with no atom moved.", "Coordinates of k are in the reciprocal axes of the conventional cell.", "The remaining notes are on the crystal's structure and ground state.", "The ground state's band edges weren't searched for again with spin–orbit coupling, so its gap with that may be too wide. The ground state's two gaps alone don't show whether spin–orbit coupling has inverted the bands.", "Without spin–orbit coupling, the gap in r²SCAN+rVV10 of a compound of Pb, Bi or Po can be far wider than the real one, as it is in PbTe and Bi₂Te₃.", "With spin–orbit coupling a gap in r²SCAN+rVV10 is usually too narrow, unless the bands are inverted, so it needn't be nearer the real one than the gap without."], "caution": "Some of these results are doubtful; see the notes after them.", "structure": {"cell": {"a": 12.314, "b": 15.236, "c": 7.264}, "sites": [["Bi", "4a", 0, 0.0866, 0], ["Bi", "8b", 0.1815, 0.3962, 0.1365], ["Ga", "4a", 0, 0.3033, 0.6771], ["Te", "4a", 0, 0.2762, 0.3264], ["Te", "4a", 0, 0.4586, 0.8352], ["Te", "8b", 0.1675, 0.0411, 0.3157], ["Te", "8b", 0.1652, 0.2297, 0.8521]], "relaxed_in": "r²SCAN+rVV10", "starting_structure": "a guess, made by putting other elements into a known structure and scaling its cell"}, "values": {"r²SCAN_gap_without_the_coupling_eV": 0.51, "r²SCAN_gap_with_the_coupling_eV": 0.22, "valence_top_at": "near k = (0, 0.88, 0)", "conduction_bottom_at": "near k = (0, 0.13, 0.29)", "valence_spin_splitting_meV": 31, "valence_spin_splitting_coefficient_α_eV_Å": 1.2, "conduction_spin_splitting_meV": 58}, "ground_state": {"method": "r²SCAN+rVV10", "program": "dft", "energy_above_hull_meV_per_atom": 108, "magnetic_order": "none"}, "notes_on_the_results": {"notes": ["In so narrow a gap the coupling may have inverted the bands, which this calculation doesn't check.", "Without the coupling, neither edge is a threefold level that lies clear of the other bands, so no split-off energy is given.", "Spins at the valence edge: the band's two branches lie 31 meV apart. The edge lies 0.050 Å⁻¹ from the zone-boundary point k = (0, 1, 0), where time reversal makes them meet, and 14 meV higher than the band there. Near that point they part by 2αk, with a linear coefficient α of 1.17 eV Å along [1 0 0], 0.43 along [0 1 0], and next to nothing at right angles to both. The edge's offset is partly in a direction with less splitting, and parts the levels only as 0.019 Å⁻¹ would at the largest α. The spins circle round the point at right angles to k, in Rashba's pattern. Their component along any one axis makes up at most 75% of their squared length, with each direction of k weighted by its splitting squared. Rashba's pattern makes up 93% of the spins' squared length, with the same weights.", "Spins at the conduction edge: the band's two branches lie 58 meV apart. The edge lies 0.187 Å⁻¹ from the zone-boundary point k = (0, 0, 0.5), where time reversal makes them meet, and 30 meV lower than the band there. At that point the level is fourfold, or nearly, so no one linear coefficient describes it. In the directions that were tried, a step of 0.004 Å⁻¹ parts the two levels nearest the gap as an α of up to 0.09 eV Å would, which doesn't count.", "The remaining notes are on the crystal's structure and ground state.", "The crystal's relaxation moved far from the starting structure."]}, "run_times": {"this_property": ["r²SCAN single point, 2 runs (20 atoms): 16 s (16 k-points) and 37 s (54 k-points) on 4 vCPUs (AMD EPYC).", "r²SCAN single point with band energies, 4 runs (20 atoms, 48 k-points): from 15 s (bands at 6 k-points) to 57 s (bands at 58 k-points) on 16 vCPUs (AMD EPYC), summing to 2.1 min.", "r²SCAN+SOC single point with band energies (20 atoms, 24 k-points, with a search for the band edges over many further k-points): 3.6 min on 16 vCPUs (AMD EPYC).", "Together these used 95 vCPU-minutes."]}}